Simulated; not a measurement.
{"formula": "Sc2TiZnO", "space_group": "P4/mmm", "property": "relaxed structure and formation energy", "method": {"name": "r²SCAN", "program": "dft", "known_error": "On compounds other than oxides and halides in our tests, it missed measured formation enthalpies by 0.06 eV per atom and volumes by 1.6% on average. Its competing phases and elements may have used any of our builds. Put on one zero, their energies agreed within 0.13 meV per atom in nine of ten, but about one magnetic run in fifty ended in another state."}, "notes": ["A learned potential took the relaxation's first steps, and DFT finished it. No distortion of lower symmetry was looked for, except any that an order of spins or orbitals brings, so the crystal may be unstable against one.", "The hull is built from a list of measured and predicted phases of these elements, in the same method. Most of those were relaxed by a learned potential and then loosely by DFT, which in a few left the potential's cell as it was.", "In our tests the cohesive energies of 22 transition metals missed by 0.4 eV per atom on average, and a compound carries its elements' errors in proportion.", "The states at the Fermi level are averaged over about 0.1 eV.", "Our list of phases has no other structure of this formula, so none was compared.", "r²SCAN can give a metal moments that are too large, or that the real one lacks, and can choose the wrong order."], "values": {"formation_energy_eV_per_atom": -1.408, "energy_above_hull_meV_per_atom": 58, "cohesive_energy_eV_per_atom": 4.82, "band_gap_eV": 0.0, "states_at_fermi_level_per_eV_per_atom": 0.51, "unenhanced_sommerfeld_coefficient_mJ_per_K2_per_mol_of_atoms": 1.21, "density_g_per_cm3": 4.69, "volume_Å3_per_atom": 15.53, "magnetic_order": "antiferromagnetic", "kind_of_order_is_decided_in_this_method": true, "net_moment_μB_per_formula_unit": 0.0, "dimensions_of_bonding": 3, "is_polar": false, "nearest_neighbours_Å": {"Ti–O": 2.08, "Sc–O": 2.16, "Sc–Zn": 3.0}, "neighbours": {"Sc": "2 O at 2.16 Å (180° apart), 4 Ti at 3.00 Å, 4 Zn at 3.00 Å and 4 Sc at 3.06 Å", "Ti": "2 O at 2.08 Å (180° apart), 8 Sc at 3.00 Å and 4 Zn at 3.06 Å", "Zn": "8 Sc at 3.00 Å and 4 Ti at 3.06 Å [cuboctahedron]", "O": "2 Ti at 2.08 Å and 4 Sc at 2.16 Å [OTi₂Sc₄ octahedron]"}, "lowest_mixture_of_other_formulas": [{"formula": "ScZn", "space_group": "Pm-3m", "share_of_atoms": 0.3, "formation_energy_eV_per_atom": -0.407, "structure_is_from": "the Materials Project"}, {"formula": "Sc2O3", "space_group": "Ia-3", "share_of_atoms": 0.25, "formation_energy_eV_per_atom": -3.857, "structure_is_from": "the Materials Project"}, {"formula": "Sc3ZnO", "space_group": "Pm-3m", "share_of_atoms": 0.25, "formation_energy_eV_per_atom": -1.517, "structure_is_from": "OQMD"}, {"formula": "Ti", "share_of_atoms": 0.2}], "energy_above_that_mixture_meV_per_atom": 58}, "structure": {"cell": {"a": 4.325, "c": 4.151}, "sites": [["Sc", "2e", 0, 0.5, 0.5], ["Ti", "1a", 0, 0, 0], ["Zn", "1c", 0.5, 0.5, 0], ["O", "1b", 0, 0, 0.5]], "relaxed_in": "r²SCAN", "before_relaxation": {"source": "a calculated one from the Alexandria database", "space_group": "P4/mmm", "cell": {"a": 4.357, "c": 4.144}, "sites": [["Sc", "2e", 0, 0.5, 0.5], ["Ti", "1a", 0, 0, 0], ["Zn", "1c", 0.5, 0.5, 0], ["O", "1b", 0, 0, 0.5]]}}, "notes_on_the_results": {"notes": ["The formation energy is relative to hcp Sc (ferromagnetic in r²SCAN, unlike the real metal; the moments lower that metal by about 40 meV per Sc atom), ω-Ti (lower in r²SCAN than its usual form), hcp Zn and O₂ molecules."]}, "run_times": {"relaxation_and_ground_state": ["The learned potential PET-MAD, first guess at the structure, which DFT may not use (5 atoms): 10 s on 4 vCPUs (AMD EPYC).", "r²SCAN single point, 10 runs: from 5 s (5 atoms, 384 k-points, light settings) to 27 s (10 atoms, 576 k-points, spin-polarised) on 4 vCPUs (AMD EPYC), summing to 2.3 min.", "r²SCAN single point, 3 runs (spin-polarised): from 13 s (20 atoms, 128 k-points, light settings) to 23 s (10 atoms, 576 k-points) on 16 vCPUs (AMD EPYC), summing to 51 s.", "r²SCAN relaxation (5 atoms, 490 k-points, spin-polarised, 5 steps): 19 s on 4 vCPUs (AMD EPYC).", "r²SCAN relaxation, 2 runs (10 atoms, spin-polarised): 20 s (7×7×7 k-mesh, 9 steps) and 20 s (250 k-points, 5 steps) on 16 vCPUs (AMD EPYC).", "r²SCAN single point (10 atoms, 192 k-points, spin-polarised, light settings): 20 s on 4 vCPUs (AMD EPYC).", "r²SCAN single point with band energies (10 atoms, 576 k-points, bands at 145 k-points, spin-polarised): 15 s on 16 vCPUs (AMD EPYC).", "Together these used 41 vCPU-minutes."]}}